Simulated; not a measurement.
{"formula": "Y4ZrSb5", "space_group": "I4/m", "property": "Bader charges", "method": {"name": "r²SCAN+rVV10, with Bader's analysis of the density", "program": "our DFT code", "known_error": "In our tests on over 100 crystals, our DFT code's and VASP's mean charges of an element differed by 0.01 e in the median, and by about 0.3 e at most, in perchlorates, where our DFT code's match a calculation with all the electrons."}, "notes": ["Sites are numbered by element in the order of the structure's list, and are given only where an element's atoms differ by 0.05 e or more.", "A Bader charge is not an oxidation state: in a salt it's usually smaller, and in an alloy it also counts how the atoms share the space.", "Our own script averages the atoms' charges, and gives any maximum of the density on a bond between two like atoms of a non-metal or metalloid to those atoms.", "Electrons between the atoms, as in an electride, count as an atom's unless the density has a maximum there.", "The values leave out spin–orbit coupling."], "values": {"mean_charges_e": {"Y": 1.7, "Zr": 1.61, "Sb": -1.69}, "charges_of_unlike_sites_e": {"Sb1": -1.63, "Sb2": -1.7}, "mean_basin_volumes_Å3": {"Y": 16.6, "Zr": 17.0, "Sb": 40.0}}, "structure": {"cell": {"a": 9.64, "c": 6.099}, "sites": [["Y", "8h", 0.1987, 0.4037, 0], ["Zr", "2a", 0, 0, 0], ["Sb", "2b", 0, 0, 0.5], ["Sb", "8h", 0.0985, 0.7086, 0]], "relaxed_in": "r²SCAN+rVV10", "starting_structure": "a calculated one from the Alexandria database"}, "ground_state": {"method": "r²SCAN+rVV10", "program": "our DFT code", "energy_above_hull_meV_per_atom": 33, "magnetic_order": "none"}, "run_times": {"this_property": ["Our DFT code, r²SCAN+rVV10 single point with Bader charges (10 atoms, 320 k-points): 16 s on 16 vCPUs (AMD EPYC)."]}}